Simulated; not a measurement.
{"formula": "CoSe", "space_group": "P4/nmm", "property": "relaxed structure and formation energy", "method": {"name": "r²SCAN+rVV10", "program": "dft", "known_error": "On layered crystals in our tests, it missed measured formation enthalpies by 0.08 eV per atom and volumes by 1.9% on average. Its competing phases and elements may have used any of our builds. Put on one zero, their energies agreed within 0.13 meV per atom in nine of ten, but about one magnetic run in fifty ended in another state."}, "notes": ["A learned potential took the relaxation's first steps, and DFT finished it. No distortion of lower symmetry was looked for, except any that an order of spins or orbitals brings, so the crystal may be unstable against one.", "The hull is built from a list of measured and predicted phases of these elements, in the same method. Most of those were relaxed by a learned potential and then loosely by DFT, which in a few left the potential's cell as it was.", "In our tests the cohesive energies of 22 transition metals missed by 0.4 eV per atom on average, and a compound carries its elements' errors in proportion.", "The states at the Fermi level are averaged over about 0.1 eV.", "Without a U, r²SCAN+rVV10 can turn an insulating sulfide or selenide with moments into a metal, as r²SCAN did GaV₄S₈ in our tests, though most such metals had no gap in HSE06 either.", "r²SCAN+rVV10 can give a metal moments that are too large, or that the real one lacks, and can choose the wrong order.", "r²SCAN puts the magnetic metals Cr, Fe and Co too low in energy beside many of their compounds, so this crystal's energy above the hull may be too high."], "caution": "Some of these results are doubtful; see the notes after them.", "structure": {"origin_choice": 2, "cell": {"a": 3.672, "c": 5.452}, "sites": [["Co", "2a", 0.75, 0.25, 0], ["Se", "2c", 0.25, 0.25, 0.2668]], "relaxed_in": "r²SCAN+rVV10", "before_relaxation": {"source": "a calculated one from the Open Quantum Materials Database", "space_group": "P4/nmm", "origin_choice": 2, "cell": {"a": 3.641, "c": 5.403}, "sites": [["Co", "2a", 0.75, 0.25, 0], ["Se", "2c", 0.25, 0.25, 0.2632]]}}, "values": {"formation_energy_eV_per_atom": -0.197, "energy_above_hull_meV_per_atom": 106, "cohesive_energy_eV_per_atom": 4.04, "band_gap_eV": 0.0, "states_at_fermi_level_per_eV_per_atom": 0.73, "unenhanced_sommerfeld_coefficient_mJ_per_K2_per_mol_of_atoms": 1.72, "density_g_per_cm3": 6.23, "volume_Å3_per_atom": 18.38, "magnetic_order": "antiferromagnetic", "kind_of_order_is_decided_in_this_method": true, "net_moment_μB_per_formula_unit": 0.0, "dimensions_of_bonding": 2, "is_polar": false, "nearest_neighbours_Å": {"Co–Se": 2.34}, "neighbours": {"Co": "4 Se at 2.34 Å and 4 Co at 2.60 Å [CoSe₄ tetrahedron, angles 103 to 113°]", "Se": "4 Co at 2.34 Å"}, "lowest_mixture_of_other_formulas": [{"formula": "Co3Se4", "space_group": "Fd-3m", "share_of_atoms": 0.875, "formation_energy_eV_per_atom": -0.346, "structure_is_from": "the Materials Project"}, {"formula": "Co", "share_of_atoms": 0.125}], "energy_above_that_mixture_meV_per_atom": 106}, "measured": ["Measured on CoSe (P63/mmc): cohesive energy 721 kJ/mol (heats of formation).", "Measured on CoSe (P63/mmc): cohesive energy 721 kJ/mol, or 3.74 eV per atom (heats of formation).", "Measured on CoSe (hexagonal, P63/mmc): density 7.65 g/cm³ (298 K).", "Measured on CoSe (P63/mmc): formation enthalpy -14.6 kcal/mol (298 K).", "Measured on CoSe (P63/mmc): formation enthalpy -0.317 eV/atom (298 K).", "Measured on CoSe (P63/mmc): volume 15.12 Å³/atom (diffraction)."], "notes_on_the_results": {"notes": ["Through its 4 Se, Co shares edges with 4 Co, and corners with 4 Co (Co–Se–Co 103°).", "The strongest bonds, judged by their lengths, form layers, and the shortest contact between those is Se–Se at 3.63 Å.", "The formation energy is relative to ferromagnetic fcc Co (lower in r²SCAN+rVV10 than its usual form) and trigonal Se.", "Another structure of this formula, one built by analogy with a form of MnSe, in space group F-43m, lies 73 meV per atom below the crystal. That structure has a formation energy of −0.270 eV per atom and 21.1 Å³ per atom, and is listed with 2 atoms in its primitive cell. On its own mesh of k-points, that structure's gap is 0.9 eV in r²SCAN+rVV10 (a full calculation may find another magnetic order, and a gap that differs by about 1 eV).", "Another structure of this formula, one from the Materials Project in space group P6_3/mmc, lies 39 meV per atom below the crystal."]}, "run_times": {"relaxation_and_ground_state": ["r²SCAN+rVV10 single point, 20 runs: from 6 s (4 atoms, 640 k-points, light settings) to 14 s (8 atoms, 288 k-points, spin-polarised, light settings) on 4 vCPUs (AMD EPYC), summing to 3.4 min.", "r²SCAN+rVV10 single point, 6 runs (spin-polarised, light settings): from 6 s (8 atoms, 400 k-points) to 14 s (16 atoms, 160 k-points) on 16 vCPUs (AMD EPYC), summing to 58 s.", "r²SCAN+rVV10 relaxation, 2 runs (4 atoms, spin-polarised): 14 s (490 k-points, 5 steps) and 32 s (500 k-points, 11 steps) on 4 vCPUs (AMD EPYC).", "r²SCAN+rVV10 relaxation, 18 runs (spin-polarised): from 8 s (4 atoms, 490 k-points, 8 steps) to 82 s (8 atoms, 2,000 k-points, 6 steps) on 16 vCPUs (AMD EPYC), summing to 8.6 min.", "r²SCAN+rVV10 single point (4 atoms, 640 k-points, spin-polarised, light settings): 28 s on 4 vCPUs (AMD EPYC).", "r²SCAN+rVV10 single point with band energies (8 atoms, 600 k-points, bands at 258 k-points, spin-polarised): 22 s on 16 vCPUs (AMD EPYC).", "Together these used 3.0 vCPU-hours."]}}